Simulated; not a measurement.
{"formula": "KNiAsCl6", "space_group": "P312", "property": "refractive index and optical absorption", "method": {"name": "r²SCAN+U+rVV10 by independent particles, moved to HSE06's gap, without excitons, local fields, phonons or spin–orbit coupling", "program": "dft", "known_error": "We have no test on magnets, and in our tests on 54 other crystals with direct gaps over 1.2 eV, it missed the refractive index measured below the gap by 3% on average."}, "notes": ["In a magnet one shift for all transitions is crude, and those within an ion's own shell, which colour many such crystals, are missing.", "The onsets share the error of HSE06's gap. In our tests on 44 magnetic insulators of 3d metals, HSE06 missed the measured gap, mostly an edge of absorption, by 0.7 eV on average, and was usually too wide.", "Coordinates of k are in the reciprocal axes of the conventional cell.", "The remaining notes are on the crystal's structure and ground state.", "In our tests on five chlorides and bromides, the gap in r²SCAN with a U was up to 1.5 eV too narrow.", "r²SCAN+U+rVV10 can choose the wrong magnetic order, or give one to a crystal that really has none."], "caution": "Some of these results are doubtful; see the notes after them.", "structure": {"cell": {"a": 6.345, "c": 6.815}, "sites": [["K", "1a", 0, 0, 0], ["Ni", "1d", "1/3", "2/3", 0.5], ["As", "1f", "2/3", "1/3", 0.5], ["Cl", "6l", 0.0106, 0.3722, 0.7058]], "relaxed_in": "r²SCAN+U+rVV10 (U = 2.4 eV on Ni)", "starting_structure": "a calculated one from the Alexandria database"}, "values": {"refractive_index_at_long_wavelengths": 1.93, "electronic_permittivity": 3.74, "refractive_index_at_589_nm": 2.0, "refractive_index_at_589_nm_by_polarisation": {"across c": 2.02, "along c": 1.96}, "birefringence_at_long_wavelengths": 0.053, "birefringence_at_589_nm": 0.062, "abbe_number": 19, "onset_of_direct_absorption_at_1_per_μm_eV": 4.63, "onset_above_band_gap_eV": 0.87, "onset_of_direct_absorption_at_10_per_μm_eV": 4.7, "direct_absorption_at_589_nm_per_μm": 0, "efficiency_of_an_ideal_solar_cell_0.5_μm_thick_by_direct_absorption_percent": 0.1}, "ground_state": {"method": "r²SCAN+U+rVV10", "program": "dft", "energy_above_hull_meV_per_atom": 57, "magnetic_order": "ferromagnetic", "kind_of_order_is_decided_in_this_method": false}, "notes_on_the_results": {"notes": ["Every transition is moved up by 0.88 eV, which makes the least direct gap 3.81 eV, as in HSE06. The band gap in HSE06 is 3.76 eV, and without phonons nothing is absorbed between the two.", "The transition across r²SCAN+U+rVV10's least direct gap, at a point near k = (0.29, 0.05, 0.5), is forbidden or nearly so: its Kane energy 2|p|²/m is under 0.01 eV. The first transition at that point whose mean Kane energy is 1 eV or more lies 1.00 eV higher.", "Direct absorption that is under 1 per μm, but can still matter in a thick piece, begins at the least direct gap of 3.81 eV.", "Some polarisation reaches 1 per μm at 3.82 eV, but from 3.90 to 4.62 eV none does, and only at 4.67 eV do they all. By axis, it is first reached at 4.62 eV across c and 3.82 eV along c. In between, the strongest absorption falls back to 0.00 per μm, at 4.29 eV.", "Up to 11 eV, the mean ε₂, smoothed by 0.1 eV, has peaks of 10 at 5.1 eV, 7.7 at 6.8 eV, 1.4 at 8.0 eV and 3.5 at 10.6 eV.", "A weaker band lies below the main absorption, and the onset at 1 per μm may be either's.", "The remaining notes are on the crystal's structure and ground state.", "The magnetic order is undecided, since the lowest states are too close to rank with confidence."]}, "run_times": {"this_property": ["HSE06 single point with band energies (9 atoms, 48 k-points, bands at 5 k-points, spin-polarised): 69 s on 16 vCPUs (Intel Xeon).", "r²SCAN+U+rVV10 single point with independent-particle optics (9 atoms, 192 k-points, 92 bands, k·p interpolation between the k-points, spin-polarised): 2.9 min on 4 vCPUs (Intel Xeon).", "r²SCAN+U+rVV10 single point with independent-particle optics (9 atoms, 192 k-points, 1 k-point for the optics, 25 empty bands, spin-polarised): 2.5 min on 4 vCPUs (Intel Xeon).", "Together these used 40 vCPU-minutes."]}}